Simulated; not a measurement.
{"conductor": "W (bcc)", "boundary": "Σ3 (112)[1-10] symmetric tilt boundary (the coherent twin)", "disorientation_deg": 60.0, "guest": "Si", "series": ["The resistance that guests add to the Σ3 (112)[1-10] symmetric tilt boundary of W (bcc)", "The resistance that Si adds to conductors' grain boundaries"], "method": "Landauer transmission at zero bias between two semi-infinite perfect crystals, from plane-wave PAW DFT in our DFT code, in r²SCAN, PBEsol, LAK (the meta-GGA of Lebeda, Aschebrock and Kümmel) and PBEsol+SOC (with spin–orbit coupling), all on one structure. The junction's potential comes from a slab of 39 atoms, with about 15 Å or more of each crystal, k-points that span 38 Å or more, a Gaussian smearing of 0.1 eV and no search for lower electronic states. Each crystal's potential comes from a bulk run of its own. The plane waves fade out smoothly around 330 eV in r²SCAN, 330 eV in PBEsol, 570 eV in LAK and 330 eV in PBEsol+SOC. The conductance per area, G, is averaged over the electrons' energies at 300 K, with the atoms at rest, and is summed over 2,519 inequivalent k-points in r²SCAN, which the program refined. With G₁ and G₂ the perfect crystals' ballistic conductances, the specific resistance is 1/G − (1/G₁ + 1/G₂)/2, a formula that takes the arriving electrons' directions to be randomised. 1 fΩ m² is 10⁻¹⁵ Ω m². Those sizes and methods are of the cell with 8.13 guests per nm². The clean boundary has the same cutoffs, in its own repeat.", "structure_found_by": "The clean boundary is flat, ordered and at 0 K. 3,727 trials on interatomic potentials, ranked by the learned potential PET-MAD, proposed its forms. r²SCAN relaxed the best in a periodic bicrystal, whose boundaries are about 13 Å apart, and this is the lowest that ended soundly, or the simplest that ties with it. It was then set between two perfect crystals at r²SCAN's lattice, which were held at the offset of that bicrystal's grains, and r²SCAN relaxed the 19 Å between them again, in a slab with about 7 Å or more of each. At 1.36 guests per nm², a learned potential proposed the guest's sites, r²SCAN relaxed 4 of them, and the lowest sound one was taken. Each denser cell starts from that site in a smaller repeat, with no new search, so it needn't be the lowest form at its coverage, and whether it would form wasn't calculated. Every cell was relaxed as a bicrystal with guests at one of its two boundaries, whose grains could part and slide, and then between perfect crystals as the clean one was. The guests are an ordered array, and not a random one. The dilute guest had no moment over 0.1 μB, so no cell has spin.", "tests": "On 15 ordered grain boundaries in 11 conductors, 25 Å of each crystal in the slab changed the resistance by at most 0.5%. Relaxing a region about 10 Å thicker around each of those boundaries changed its resistance by at most 2%. As a second code, SIESTA with TBtrans repeated 200 of our smaller ordered boundaries in PBEsol, on the same structures and by the same formula. Of those, 95 had a guest, and 183 were drawn at random. It gave no result on 2 more. Our DFT code's whole resistance differed from SIESTA's by a median 1.3%, and by at most 20%. In seven null tests, in which the guest was the host's own atom in a shaken supercell, the resistance came within 1.5% of the clean boundary's, and our margin for a real change is twice that. Without the refined run, what the guests add in the main method moved by a median 0.2% of the clean boundary's resistance, and by at most 3%, in 51 cells of 19 cases. A null test at copper's coherent twin was then 3.6% off, so without that run the margin is 7% at a boundary that reflects under a tenth.", "lab_check": "We found no usable measurement of what a known amount of an impurity adds to a boundary's resistance. On elemental metals' clean boundaries this method missed its lab check, as in earlier studies, since real polycrystals resisted up to several times as much.", "the_dilute_site": {"about": "In r²SCAN, PBEsol and RPBE, on r²SCAN's structures, scaled to each method's lattice, at a fixed length and at 0 K. A negative energy favours the boundary over the guest's lowest site in the bulk. In 20 tests, twice the area moved such an energy by about 0.04 eV on average (3 to 6% of the mean size), and by 0.2 eV at most. The lab check above isn't of these energies.", "sort": "in place of W", "distance_from_the_boundary's_plane_A": 1.43, "segregation_energy_eV": {"r²SCAN": -0.41, "PBEsol": -0.34, "RPBE": -0.36}}, "by_coverage": [{"guests_per_nm2": 1.36, "guests'_spacing_along_their_rows_and_between_those_A": [9.0, 8.2], "doubts": ["Some of these results are doubtful; see the notes after them."], "results": {"r²SCAN": {"specific_resistance_fOhm_m2": 1.18, "conductance_per_fOhm_m2": 0.4213, "perfect_crystal's_ballistic_conductance_per_fOhm_m2": 0.838, "percent_of_channels_reflected": 49.7, "program's_estimate_of_the_k_sum's_error_in_the_conductance_percent": 0.8}, "PBEsol": {"specific_resistance_fOhm_m2": 1.11, "conductance_per_fOhm_m2": 0.455, "perfect_crystal's_ballistic_conductance_per_fOhm_m2": 0.922, "percent_of_channels_reflected": 50.6, "program's_estimate_of_the_k_sum's_error_in_the_conductance_percent": 0.8}, "LAK": {"specific_resistance_fOhm_m2": 1.35, "conductance_per_fOhm_m2": 0.3687, "perfect_crystal's_ballistic_conductance_per_fOhm_m2": 0.731, "percent_of_channels_reflected": 49.6, "program's_estimate_of_the_k_sum's_error_in_the_conductance_percent": 0.7}, "PBEsol+SOC": {"specific_resistance_fOhm_m2": 1.3, "conductance_per_fOhm_m2": 0.3871, "perfect_crystal's_ballistic_conductance_per_fOhm_m2": 0.782, "percent_of_channels_reflected": 50.5, "program's_estimate_of_the_k_sum's_error_in_the_conductance_percent": 0.9}}, "clean_boundary's_specific_resistance_fOhm_m2": {"r²SCAN": 0.996, "PBEsol": 0.964, "LAK": 1.11, "PBEsol+SOC": 1.19}, "added_resistance_fOhm_m2": {"r²SCAN": 0.185, "PBEsol": 0.149, "LAK": 0.24, "PBEsol+SOC": 0.12}, "added_as_percent_of_the_clean": {"r²SCAN": 19, "PBEsol": 15, "LAK": 22, "PBEsol+SOC": 10}, "agreement": "All 4 methods with a value have it raise the resistance, by 10% to 22%.", "in_r²SCAN": {"guest's_neighbours_within_1.25_times_its_shortest_bonds_A": {"W": [2.66, 2.7, 2.7, 2.7, 2.74, 2.77, 2.82, 2.82, 3.05, 3.11, 3.11, 3.2, 3.2]}, "widening_over_the_clean_boundary_A": -0.04, "grains'_slide_from_the_start_A": 0.01, "largest_change_in_a_distance_under_3.5_A_from_the_start_A": 0.01, "guest's_Bader_charge_e": -0.43}, "notes_on_the_results": {"doubts": ["The methods differ by more than twofold on what the guest adds, so its size is unsettled.", "In r²SCAN and PBEsol and LAK and PBEsol+SOC this cell or the clean one lacks the second, refined self-consistent run, so their difference is less sure.", "In the transmission's longer slab r²SCAN leaves a force of 0.11 eV/Å on a relaxed atom."]}}, {"guests_per_nm2": 2.71, "guests'_spacing_along_their_rows_and_between_those_A": [5.3, 7.0], "doubts": ["Some of these results are doubtful; see the notes after them."], "results": {"r²SCAN": {"specific_resistance_fOhm_m2": 1.5, "conductance_per_fOhm_m2": 0.3705, "perfect_crystal's_ballistic_conductance_per_fOhm_m2": 0.837, "percent_of_channels_reflected": 55.7, "program's_estimate_of_the_k_sum's_error_in_the_conductance_percent": 0.7}, "PBEsol": {"specific_resistance_fOhm_m2": 1.37, "conductance_per_fOhm_m2": 0.4069, "perfect_crystal's_ballistic_conductance_per_fOhm_m2": 0.922, "percent_of_channels_reflected": 55.9, "program's_estimate_of_the_k_sum's_error_in_the_conductance_percent": 0.7}, "LAK": {"specific_resistance_fOhm_m2": 1.74, "conductance_per_fOhm_m2": 0.322, "perfect_crystal's_ballistic_conductance_per_fOhm_m2": 0.732, "percent_of_channels_reflected": 56.0, "program's_estimate_of_the_k_sum's_error_in_the_conductance_percent": 0.7}, "PBEsol+SOC": {"specific_resistance_fOhm_m2": 1.67, "conductance_per_fOhm_m2": 0.3392, "perfect_crystal's_ballistic_conductance_per_fOhm_m2": 0.782, "percent_of_channels_reflected": 56.6, "program's_estimate_of_the_k_sum's_error_in_the_conductance_percent": 0.8}}, "clean_boundary's_specific_resistance_fOhm_m2": {"r²SCAN": 0.996, "PBEsol": 0.964, "LAK": 1.11, "PBEsol+SOC": 1.19}, "added_resistance_fOhm_m2": {"r²SCAN": 0.509, "PBEsol": 0.409, "LAK": 0.63, "PBEsol+SOC": 0.48}, "added_as_percent_of_the_clean": {"r²SCAN": 51, "PBEsol": 42, "LAK": 57, "PBEsol+SOC": 40}, "agreement": "All 4 methods with a value have it raise the resistance, by 40% to 57%.", "in_r²SCAN": {"guest's_neighbours_within_1.25_times_its_shortest_bonds_A": {"W": [2.64, 2.69, 2.69, 2.7, 2.75, 2.77, 2.81, 2.82, 3.03, 3.1, 3.11, 3.2, 3.22]}, "widening_over_the_clean_boundary_A": -0.08, "grains'_slide_from_the_start_A": 0.02, "largest_change_in_a_distance_under_3.5_A_from_the_start_A": 0.06, "guest's_Bader_charge_e": -0.42}, "notes_on_the_results": {"doubts": ["In r²SCAN and PBEsol and LAK and PBEsol+SOC this cell or the clean one lacks the second, refined self-consistent run, so their difference is less sure.", "In the transmission's longer slab r²SCAN leaves a force of 0.12 eV/Å on a relaxed atom."]}}, {"guests_per_nm2": 8.13, "guests'_spacing_along_their_rows_and_between_those_A": [2.7, 4.5], "doubts": ["Some of these results are doubtful; see the notes after them."], "results": {"r²SCAN": {"specific_resistance_fOhm_m2": 2.04, "conductance_per_fOhm_m2": 0.309, "perfect_crystal's_ballistic_conductance_per_fOhm_m2": 0.837, "percent_of_channels_reflected": 63.1, "program's_estimate_of_the_k_sum's_error_in_the_conductance_percent": 0.7}, "PBEsol": {"specific_resistance_fOhm_m2": 1.88, "conductance_per_fOhm_m2": 0.3371, "perfect_crystal's_ballistic_conductance_per_fOhm_m2": 0.922, "percent_of_channels_reflected": 63.4, "program's_estimate_of_the_k_sum's_error_in_the_conductance_percent": 0.7}, "LAK": {"specific_resistance_fOhm_m2": 2.23, "conductance_per_fOhm_m2": 0.2781, "perfect_crystal's_ballistic_conductance_per_fOhm_m2": 0.732, "percent_of_channels_reflected": 62.0, "program's_estimate_of_the_k_sum's_error_in_the_conductance_percent": 0.7}, "PBEsol+SOC": {"specific_resistance_fOhm_m2": 2.15, "conductance_per_fOhm_m2": 0.2921, "perfect_crystal's_ballistic_conductance_per_fOhm_m2": 0.783, "percent_of_channels_reflected": 62.7, "program's_estimate_of_the_k_sum's_error_in_the_conductance_percent": 0.7}}, "clean_boundary's_specific_resistance_fOhm_m2": {"r²SCAN": 0.996, "PBEsol": 0.964, "LAK": 1.11, "PBEsol+SOC": 1.19}, "added_resistance_fOhm_m2": {"r²SCAN": 1.05, "PBEsol": 0.918, "LAK": 1.12, "PBEsol+SOC": 0.96}, "added_as_percent_of_the_clean": {"r²SCAN": 105, "PBEsol": 95, "LAK": 102, "PBEsol+SOC": 81}, "agreement": "All 4 methods with a value have it raise the resistance, by 81% to 105%.", "in_r²SCAN": {"guest's_neighbours_within_1.25_times_its_shortest_bonds_A": {"W": [2.58, 2.64, 2.64, 2.66, 2.66, 2.71, 2.91, 3.15, 3.16], "Si": [2.74, 2.74]}, "widening_over_the_clean_boundary_A": -0.26, "grains'_slide_from_the_start_A": 0.78, "largest_change_in_a_distance_under_3.5_A_from_the_start_A": 0.48, "guest's_Bader_charge_e": -0.33}, "notes_on_the_results": {"doubts": ["From its start at the searched site the grains slid by 0.8 Å, and neighbours' distances changed by up to 0.5 Å. So the boundary has changed its form, and the added resistance includes that.", "In r²SCAN and PBEsol and LAK and PBEsol+SOC this cell or the clean one lacks the second, refined self-consistent run, so their difference is less sure.", "In the transmission's longer slab r²SCAN leaves a force of 0.12 eV/Å on a relaxed atom."]}}], "the_boundary": {"about": "In r²SCAN, for the clean boundary in the periodic bicrystal. A bond joins atoms within 3.83 Å. An atom is disturbed if its neighbours lie, as a root mean square, over a tenth of the shortest bond from their places in either grain.", "lattice_constants_A": [3.169, 3.169, 3.169], "energy_J_m2": 0.831, "excess_volume_A3_per_A2": 0.09, "repeat's_area_A2": 12.3, "the_boundary's_plane_is": "a mirror", "disturbed_atoms_per_nm2": 24.4, "net_bonds_missing_per_nm2": 8.1, "shortest_distances_A": {"bicrystal": {"W–W": 2.72}, "bulk": {"W–W": 2.74}}}, "structure_at_8.13_guests_per_nm2": {"guest's_place_among_the_atoms_between_counted_from_0": 6, "repeat_in_the_plane_A": [[4.4816, 0.0, 0.0], [0.0, 2.7444, 0.0]], "lower_crystal": {"fills_the_heights_below_A": 3.288, "vectors_A": [[0.0, 2.7444, 0.0], [-4.4816, 0.0, 0.0], [2.2408, -0.9148, 1.2937]], "atoms_A": [["W", 2.24, 1.297, 6.522]]}, "atoms_between_A": [["W", 2.24, 0.388, 3.942], ["W", -0.001, 2.223, 5.228], ["W", 2.24, 1.293, 6.531], ["W", -0.001, 0.395, 7.79], ["W", 2.24, 2.218, 9.128], ["W", -0.001, 1.34, 10.367], ["Si", 2.24, 0.511, 11.491], ["W", -0.001, 0.294, 12.9], ["W", 2.24, 1.157, 14.124], ["W", -0.001, 2.094, 15.446], ["W", 2.24, 0.26, 16.696], ["W", -0.001, 1.182, 18.012], ["W", 2.24, 2.082, 19.301], ["W", -0.001, 0.257, 20.602], ["W", 2.24, 1.178, 21.887]], "upper_crystal": {"fills_the_heights_above_A": 22.535, "vectors_A": [[0.0, -2.7444, 0.0], [4.4816, 0.0, 0.0], [-2.2408, 0.9148, 1.2937]], "atoms_A": [["W", 2.24, 2.088, 19.301]]}}, "run_times": ["r²SCAN relaxation between two leads, in our DFT code, 2 runs (25 atoms): 31 to 127 s each on 16 vCPUs (AMD EPYC, Intel Xeon).", "r²SCAN relaxation of a bicrystal and its third vector, in our DFT code, 2 runs (120 atoms): 83 to 101 s each on 32 vCPUs (AMD EPYC, Intel Xeon).", "r²SCAN relaxation between two leads, in our DFT code, 2 runs (75 to 150 atoms): 69 to 877 s each on 32 vCPUs (AMD EPYC, Intel Xeon).", "r²SCAN transmission in our DFT code, 2 runs (117 to 234 atoms): 4,635 to 5,793 s each on 32 vCPUs (Intel Xeon).", "PBEsol transmission in our DFT code, 2 runs (117 to 234 atoms): 4,112 to 13,167 s each on 32 vCPUs (Intel Xeon).", "transmission in our DFT code, with no result as it passed its time limit: 36,004 s on 32 vCPUs (Intel Xeon).", "LAK transmission in our DFT code (234 atoms): 582 s on one H100.", "PBEsol+SOC transmission in our DFT code, 3 runs (39 to 234 atoms): 74 to 2,150 s each on one H100.", "r²SCAN transmission in our DFT code, 2 runs (39 atoms): 390 to 1,967 s each on 16 vCPUs (AMD EPYC 9755, Intel Xeon).", "PBEsol transmission in our DFT code, 2 runs (39 atoms): 310 to 1,157 s each on 16 vCPUs (Intel Xeon, Intel Xeon 6975P-C).", "LAK transmission in our DFT code, 2 runs (39 atoms): 623 to 2,356 s each on 16 vCPUs (AMD EPYC 9755, Intel Xeon).", "r²SCAN relaxation of a bicrystal and its third vector, in our DFT code, 4 runs (20 to 60 atoms): 28 to 231 s each on 16 vCPUs (AMD EPYC, Intel Xeon).", "LAK transmission in our DFT code (117 atoms): 4,825 s on 32 vCPUs (Intel Xeon).", "PBEsol+SOC transmission in our DFT code (39 atoms): 3,075 s on 32 vCPUs (Intel Xeon)."]}